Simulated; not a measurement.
{"property": "core-level binding energies and their shifts (XPS)", "molecule": "Hf(NEtMe)4", "molecule_name": "tetrakis(ethylmethylamido)hafnium", "structure_from": "One conformer of a single free molecule, which r²SCAN+rVV10 in our DFT code relaxed from the learned potential OrbMol's. Some such vapours are largely dimers, and some of these compounds may never have been made.", "series": ["Core levels of compounds of Hf, as free molecules, changing the ligands", "Core levels of the compounds M(NEtMe)4, as free molecules, changing the central atom M"], "definition": "A binding energy is the energy that takes one electron out of that atom's core shell, with the other electrons relaxed and the nuclei held, as in the main line of an X-ray photoelectron spectrum (XPS). It counts from the vacuum level. A shift is this line less the other, so that a positive one is a higher binding energy. Its initial-state part is the change in the depth of the shell's Kohn–Sham level without a hole, and its final-state part is the rest, which is negative where the hole is better screened. Satellites, multiplets and vibrations are left out.", "method": "Plane-wave PAW DFT in VASP 6.6.1, in r²SCAN, HSE06, RPBE and PBEsol, all on that one structure, with a cutoff of 450 eV, real-space projectors, Gaussian smearing of 0.05 eV and a cube 20 Å wide, with the Coulomb kernel cut off. The PAW files are Hf_sv_GW, C, N_GW and H. Each energy is the difference of two self-consistent total energies, with and without the hole (ΔSCF). The hole is spherical and has no spin, and the rest of the core is frozen. The runs have no spin. The electron leaves the molecule. With a hole the bands' fillings are held, with few or no empty bands, so VASP's warnings of too few bands and of their order are expected. The energy is minimised until a step gains under 3 meV, or for at most 40 steps (twice, if those still gain over 30), in PBEsol from the ground state's orbitals, and then in each other functional from the last one's. That aims at the state which grows out of the ground state, though where the hole pulls an empty level down, electrons can drift into it. Charges are Bader's, from critic2, and count the hole's own. They're only a rough guide to a shift, since a hole makes its atom's basin swell, and the border between two atoms of one element moves easily.", "scale": "The calculation gives only differences, so each functional is made to match one measured line of each element, which no shift depends on: Hf 4f7/2 at 14.2 eV from the Fermi level in hafnium (as given by the X-Ray Data Booklet), with HSE06 made to match r²SCAN on HfCl4 gas instead; C 1s at 290.84 eV in CH4 gas (as given by Wang and Chong, 2025); N 1s at 405.52 eV in NH3 gas (as given by Jana and Herbert, 2023). ", "known_errors": "Our lab check was on free molecules. r²SCAN missed 90 measured shifts between two gases or two atoms of one by 0.14 eV on average, or 7% of their mean size (HSE06 by 0.16 eV, RPBE by 0.21 eV and PBEsol by 0.17 eV), and by 0.8 at most, and had the right sign in 86 of the 86 of 0.2 eV or more. That met our own marks. It didn't cover all of this molecule's elements. A transition metal's own line in a compound is less sure: r²SCAN missed 6 measured shifts of Ti, Cr, Fe and Co between gases by 0.45 eV on average, or 18% (HSE06 by 0.30 eV). The scale of Hf is set in a metallic crystal, and carries over to other materials less well. On such scales r²SCAN's binding energies of gases were off from measurements by -0.1 to +0.1 eV for Sn, -1.2 to -0.3 eV for Ti, -1.1 to -0.3 eV for Cr, +0.3 to +0.4 eV for Fe and +0.2 to +0.9 eV for Co (at most 0.3%), and no other element was tested. A distance between such a line and another element's has that error too, and shifts between like compounds should be surer. On the molecules by which we chose the PAW files, r²SCAN's shifts differed on average from those of all-electron PySCF, whose whole core relaxes, by 0.04 eV for Hf (2%; 3 molecules; 0.25 eV in the final-state part alone), 0.05 eV for C (1%; 10 molecules; 0.03 eV in the final-state part alone) and 0.04 eV for N (1%; 8 molecules; 0.02 eV in the final-state part alone). A line also depends on its structure: bonds 0.02 Å shorter moved one molecule's Hf 4f by 0.22 eV.", "lines": [{"line": "Hf 4f7/2", "atom": "Hf1", "which_is": "Hf bonded to 4 N", "atoms_like_it_with_itself": 1, "bond_lengths_ang": {"N": [2.03, 2.04, 2.04, 2.05]}, "binding_energy_eV": {"r²SCAN": 20.14, "HSE06": 20.13, "RPBE": 19.94, "PBEsol": 19.86}, "shifts": [{"from": "free HfCl4's Hf bonded to 4 Cl", "eV": {"r²SCAN": -4.13, "HSE06": -4.14, "RPBE": -3.98, "PBEsol": -4.03}, "initial-state_part_in_r²SCAN_eV": -3.65, "final-state_part_in_r²SCAN_eV": -0.48}], "in_r²SCAN": {"bader_charge_without_and_with_the_hole_e": [2.32, 2.3]}}, {"line": "C 1s", "atom": "C2", "which_is": "C bonded to 3 H and C", "atoms_like_it_with_itself": 4, "bond_lengths_ang": {"H": [1.09, 1.09, 1.09], "C": [1.52]}, "binding_energy_eV": {"r²SCAN": 290.1, "HSE06": 290.11, "RPBE": 290.06, "PBEsol": 290.1}, "shifts": [{"from": "free CH4's C bonded to 4 H", "eV": {"r²SCAN": -0.74, "HSE06": -0.73, "RPBE": -0.78, "PBEsol": -0.74}, "initial-state_part_in_r²SCAN_eV": 0.11, "final-state_part_in_r²SCAN_eV": -0.85}], "in_r²SCAN": {"bader_charge_without_and_with_the_hole_e": [0.07, -1.09], "range_of_the_like_atoms'_initial-state_shifts_from_this_one_eV": [-0.02, 0.03]}}, {"line": "C 1s", "atom": "C3", "which_is": "C bonded to 2 H, N and C", "atoms_like_it_with_itself": 4, "bond_lengths_ang": {"H": [1.1, 1.1], "N": [1.45], "C": [1.52]}, "binding_energy_eV": {"r²SCAN": 290.82, "HSE06": 290.86, "RPBE": 290.74, "PBEsol": 290.84}, "shifts": [{"from": "free CH4's C bonded to 4 H", "eV": {"r²SCAN": -0.02, "HSE06": 0.02, "RPBE": -0.1, "PBEsol": 0.0}, "initial-state_part_in_r²SCAN_eV": 1.08, "final-state_part_in_r²SCAN_eV": -1.1}], "in_r²SCAN": {"bader_charge_without_and_with_the_hole_e": [0.46, -0.69]}}, {"line": "N 1s", "atom": "N4", "which_is": "N bonded to 2 C and Hf", "atoms_like_it_with_itself": 4, "bond_lengths_ang": {"C": [1.45, 1.45], "Hf": [2.03]}, "binding_energy_eV": {"r²SCAN": 402.76, "HSE06": 402.82, "RPBE": 402.7, "PBEsol": 402.94}, "shifts": [{"from": "free NH3's N bonded to 3 H", "eV": {"r²SCAN": -2.76, "HSE06": -2.7, "RPBE": -2.82, "PBEsol": -2.58}, "initial-state_part_in_r²SCAN_eV": -0.43, "final-state_part_in_r²SCAN_eV": -2.33}], "in_r²SCAN": {"bader_charge_without_and_with_the_hole_e": [-1.31, -1.2], "range_of_the_like_atoms'_initial-state_shifts_from_this_one_eV": [-0.04, 0.02]}}, {"line": "C 1s", "atom": "C5", "which_is": "C bonded to 3 H and N", "atoms_like_it_with_itself": 4, "bond_lengths_ang": {"H": [1.09, 1.1, 1.1], "N": [1.45]}, "binding_energy_eV": {"r²SCAN": 290.74, "HSE06": 290.76, "RPBE": 290.65, "PBEsol": 290.71}, "shifts": [{"from": "free CH4's C bonded to 4 H", "eV": {"r²SCAN": -0.11, "HSE06": -0.08, "RPBE": -0.2, "PBEsol": -0.13}, "initial-state_part_in_r²SCAN_eV": 0.94, "final-state_part_in_r²SCAN_eV": -1.05}], "in_r²SCAN": {"bader_charge_without_and_with_the_hole_e": [0.4, -0.75], "range_of_the_like_atoms'_initial-state_shifts_from_this_one_eV": [0.0, 0.18]}}], "agreement_of_the_functionals": {"shifts_whose_sign_they_agree_on": 3, "shifts_whose_sign_they_disagree_on": 0, "other_shifts_within_0.1_eV_of_zero_in_one_or_more": 2, "their_mean_span": "0.14 eV, or 9% of the shifts' mean size"}, "structure": {"about": "In Å. The atoms with lines are numbered.", "atoms": ["Hf1 0.00 0.00 0.00", "C2 0.98 2.76 -2.02", "C3 2.15 1.97 -1.48", "N4 -1.58 1.24 -0.26", "C5 -1.72 -2.27 -1.06", "C 0.96 -3.82 -1.25", "C 0.57 -2.47 -1.84", "N -0.38 -1.72 -1.03", "H 1.42 -3.69 -0.27", "H 0.09 -4.47 -1.13", "H 1.67 -4.33 -1.90", "H 0.15 -2.62 -2.85", "H 1.47 -1.86 -1.97", "H -2.42 -1.60 -0.54", "H -2.08 -2.39 -2.09", "H -1.79 -3.25 -0.57", "C -3.42 1.59 1.39", "C -2.14 2.12 0.76", "C -2.30 1.30 -1.52", "H -3.23 0.63 1.88", "H -4.21 1.44 0.65", "H -3.80 2.29 2.14", "H -2.33 3.11 0.32", "H -1.39 2.26 1.55", "H -3.36 1.00 -1.42", "H -1.85 0.62 -2.25", "H -2.28 2.31 -1.95", "C -1.04 -2.34 2.36", "C -0.18 -1.25 2.98", "N 0.22 -0.24 2.02", "C 0.98 0.81 2.67", "H -0.51 -2.85 1.56", "H -1.96 -1.91 1.94", "H -1.33 -3.07 3.11", "H -0.74 -0.78 3.81", "H 0.71 -1.71 3.45", "H 1.30 1.57 1.95", "H 1.88 0.42 3.16", "H 0.38 1.33 3.44", "N 1.73 0.80 -0.73", "C 2.86 0.02 -0.28", "H 1.33 3.63 -2.57", "H 0.33 3.11 -1.21", "H 0.37 2.15 -2.69", "H 2.78 2.62 -0.85", "H 2.79 1.65 -2.32", "H 3.54 0.60 0.36", "H 3.45 -0.38 -1.12", "H 2.54 -0.85 0.32"]}, "run_times": ["the ground state of a molecule in VASP, in PBEsol and then RPBE and then r²SCAN and then HSE06 (49 atoms): 938 s on 16 vCPUs (AMD EPYC).", "a core hole of a molecule in VASP, in PBEsol and then RPBE and then r²SCAN and then HSE06, 5 runs (49 atoms): 547 to 811 s each on 16 vCPUs (AMD EPYC)."]}